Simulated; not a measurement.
{"formula": "FeNiPtCu", "space_group": "I-4m2", "property": "relaxed structure and formation energy", "method": {"name": "r²SCAN", "program": "dft", "known_error": "On magnetic metals in our tests, it missed measured formation enthalpies by 0.08 eV per atom and volumes by 2% on average. Its competing phases and elements may have used any of our builds. Put on one zero, their energies agreed within 0.13 meV per atom in nine of ten, but about one magnetic run in fifty ended in another state."}, "notes": ["A learned potential took the relaxation's first steps, and DFT finished it. No distortion of lower symmetry was looked for, except any that an order of spins or orbitals brings, so the crystal may be unstable against one.", "The values with spin–orbit coupling rest on a further run, with no atom moved and the spins started along c. All the others leave it out.", "The hull is built from a list of measured and predicted phases of these elements, in the same method. Most of those were relaxed by a learned potential and then loosely by DFT, which in a few left the potential's cell as it was.", "In our tests the cohesive energies of 22 transition metals missed by 0.4 eV per atom on average, and a compound carries its elements' errors in proportion.", "The states at the Fermi level are averaged over about 0.1 eV.", "Our list of phases has no other structure of this formula, so none was compared.", "r²SCAN puts the magnetic metals Cr, Fe and Co too low in energy beside many of their compounds, so one that has been made can seem unstable, most of all where that element is among its competing phases. In our tests, the formation energies of CoSb, Co₂P, Zr₂Co, HfCo₂, FeGe, FeSi and Cr₃Si lay about 0.1 to 0.2 eV per atom above measured ones, but those of Pt's alloys with Cr or Fe (CrPt₃, FePt, FePt₃ and Fe₃Pt) lay about as far below.", "r²SCAN can give a metal moments that are too large, or that the real one lacks, and can choose the wrong order."], "structure": {"cell": {"a": 3.755, "c": 7.062}, "sites": [["Fe", "2a", 0, 0, 0], ["Ni", "2c", 0, 0.5, 0.25], ["Pt", "2d", 0, 0.5, 0.75], ["Cu", "2b", 0, 0, 0.5]], "relaxed_in": "r²SCAN", "before_relaxation": {"source": "a calculated one from the Alexandria database", "space_group": "F-43m", "cell": {"a": 5.908}, "sites": [["Fe", "4a", 0, 0, 0], ["Ni", "4c", 0.25, 0.25, 0.25], ["Pt", "4d", 0.75, 0.75, 0.75], ["Cu", "4b", 0.5, 0.5, 0.5]]}}, "values": {"formation_energy_eV_per_atom": -0.206, "energy_above_hull_meV_per_atom": 9, "cohesive_energy_eV_per_atom": 4.93, "band_gap_eV": 0.0, "states_at_fermi_level_per_eV_per_atom": 0.43, "unenhanced_sommerfeld_coefficient_mJ_per_K2_per_mol_of_atoms": 1.02, "density_g_per_cm3": 12.45, "volume_Å3_per_atom": 12.45, "magnetic_order": "ferromagnetic", "kind_of_order_is_decided_in_this_method": true, "net_moment_μB_per_formula_unit": 4.2, "formation_energy_with_spin_orbit_eV_per_atom": -0.199, "band_gap_with_spin_orbit_eV": 0.0, "states_at_fermi_level_with_spin_orbit_per_eV_per_atom": 0.44, "dimensions_of_bonding": 3, "is_polar": false, "nearest_neighbours_Å": {"Fe–Ni": 2.58, "Fe–Pt": 2.58, "Ni–Cu": 2.58}, "neighbours": {"Fe": "4 Ni at 2.58 Å, 4 Pt at 2.58 Å and 4 Cu at 2.66 Å [cuboctahedron]", "Ni": "4 Fe at 2.58 Å, 4 Cu at 2.58 Å and 4 Pt at 2.66 Å [cuboctahedron]", "Pt": "4 Fe at 2.58 Å, 4 Cu at 2.58 Å and 4 Ni at 2.66 Å [cuboctahedron]", "Cu": "4 Ni at 2.58 Å, 4 Pt at 2.58 Å and 4 Fe at 2.66 Å [cuboctahedron]"}, "shortest_distances_of_other_pairs_Å": {"Fe–Fe": 3.76, "Ni–Ni": 3.76, "Pt–Pt": 3.76, "Cu–Cu": 3.76}, "lowest_mixture_of_other_formulas": [{"formula": "Fe3Ni3Pt2", "space_group": "Pmmm", "share_of_atoms": 0.667, "formation_energy_eV_per_atom": -0.244, "structure_is_from": "the Materials Project"}, {"formula": "PtCu3", "space_group": "Pm-3m", "share_of_atoms": 0.333, "formation_energy_eV_per_atom": -0.158, "structure_is_from": "the Materials Project"}], "energy_above_that_mixture_meV_per_atom": 9}, "notes_on_the_results": {"notes": ["The crystal's relaxation began in space group F-43m with 4 atoms in the primitive cell, and didn't keep that symmetry.", "The formation energy is relative to ferromagnetic bcc Fe, ferromagnetic fcc Ni, fcc Pt and fcc Cu."]}, "run_times": {"relaxation_and_ground_state": ["The learned potential PET-OMat, first guess at the structure, which DFT may not use (4 atoms): 8 s on 4 vCPUs (AMD EPYC).", "r²SCAN single point, 10 runs: from 5 s (4 atoms, 1,024 k-points, light settings) to 64 s (8 atoms, 968 k-points, spin-polarised) on 4 vCPUs (AMD EPYC), summing to 4.3 min.", "r²SCAN single point, 2 runs (16 atoms, 256 k-points, spin-polarised, light settings): 14 to 17 s each on 16 vCPUs (AMD EPYC).", "r²SCAN relaxation (4 atoms, 9×9×9 k-mesh, spin-polarised, 5 steps): 11 s on 4 vCPUs (AMD EPYC).", "r²SCAN relaxation, 5 runs (spin-polarised): from 8 s (4 atoms, 16×16×16 k-mesh, 2 steps) to 21 s (8 atoms, 392 k-points, 8 steps) on 16 vCPUs (AMD EPYC), summing to 68 s.", "r²SCAN single point with band energies (4 atoms, 4,500 k-points, bands at 392 k-points, spin-polarised): 19 s on 16 vCPUs (AMD EPYC).", "r²SCAN single point with density of states (4 atoms, 15×15×15 k-mesh, spin-polarised): 18 s on 16 vCPUs (AMD EPYC).", "r²SCAN+SOC single point with density of states (4 atoms, 15×15×15 k-mesh): 54 s on 16 vCPUs (AMD EPYC).", "Together these used 69 vCPU-minutes."]}}